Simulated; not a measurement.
{"formula": "DyNiSb", "space_group": "F-43m", "property": "Seebeck coefficient against doping and temperature", "of": {"carriers": "electrons"}, "method": {"name": "Boltzmann equation at a constant relaxation time, on HSE06's bands without spin–orbit coupling, as our own script fitted them to its levels and r²SCAN's", "program": "Our DFT code and BoltzTraP2 26.3.1", "known_error": "In our tests on 16 doped crystals with gaps under 1 eV in r²SCAN, it missed 66 measured coefficients by 20 μV/K in the median, and nine in ten by under 70. Those tests were with spin–orbit coupling."}, "notes": ["BoltzTraP2 interpolated the bands from 184 k-points that symmetry leaves distinct, and misses further points near the edges by about 2 meV.", "In an intermetallic compound of a transition metal, HSE06 can make the gap far too wide.", "The undoped values hang on the gap, and the coefficient above all on the assumption that electrons and holes have the same relaxation time. At 300 K they hold only for a perfect crystal, since a real one's defects can outnumber so few carriers.", "Each mass is that of one parabolic band with as many electrons and the same conductivity or Seebeck coefficient. Those are of the electrons alone, and count the undoped crystal's own among them.", "While one sign of carrier conducts, the coefficient depends on how the relaxation time changes with energy, and not on its length. The second set of values has scattering in proportion to the density of states, which in doped crystals missed measurements by more, nearly always falling short, and sometimes had the wrong sign.", "The highest power factor is sought among the dopings of 10¹⁷ to 10²¹ per cm³ that give the coefficient the carriers' own sign, and leave the Fermi level within 0.5 eV of the gap.", "Doping only moves the Fermi level in the static crystal's bands, which is crude at 10²¹ per cm³. Phonon drag and polarons are left out, and whether the crystal can be so doped or so heated isn't calculated.", "The remaining notes are on the crystal's structure and ground state.", "Dy is calculated as trivalent, with its 4f electrons held in the core, so their moment and levels are left out. Its PAW file is pslibrary's, regenerated with an added f projector that was set by agreement with VASP.", "The ground state's values with spin–orbit coupling are our DFT code's without it, plus the changes that VASP finds in r²SCAN, since our DFT code can't add it with our PAW files that hold 4f electrons in the core."], "caution": "Some of these results are doubtful; see the notes after them.", "values": {"net_doping_per_cm3": [1e+18, 1e+19, 1e+20, 1e+21], "seebeck_coefficient_microvolt_per_K": {"300 K": [-581, -383, -190, -48], "600 K": [-99, -432, -264, -91], "900 K": [34, -136, -296, -125]}, "seebeck_coefficient_with_scattering_by_density_of_states_microvolt_per_K": {"300 K": [-550, -354, -165, -36], "600 K": [243, -335, -236, -71], "900 K": [216, 117, -242, -100]}, "conductivity_over_relaxation_time_1e18_per_ohm_m_s": {"300 K": [0.056, 0.56, 5.6, 57], "600 K": [0.18, 0.59, 5.7, 56], "900 K": [1.3, 1.4, 5.7, 56]}, "undoped_seebeck_coefficient_microvolt_per_K": {"300 K": 233, "600 K": 100, "900 K": 54}, "undoped_seebeck_coefficient_with_scattering_by_density_of_states_microvolt_per_K": {"300 K": 658, "600 K": 336, "900 K": 223}, "undoped_conductivity_over_relaxation_time_1e18_per_ohm_m_s": {"300 K": 0.00091, "600 K": 0.18, "900 K": 1.3}, "undoped_carriers_of_each_sign_per_cm3": {"300 K": 5400000000000000.0, "600 K": 1.2e+18, "900 K": 9e+18}, "fermi_level_above_the_conduction_band_bottom_eV": {"300 K": [-0.11, -0.05, 0.02, 0.19], "600 K": [-0.25, -0.16, -0.03, 0.19], "900 K": [-0.28, -0.24, -0.09, 0.17]}, "conductivity_mass_in_electron_masses": {"300 K": [0.5, 0.5, 0.5, 0.5], "600 K": [0.5, 0.5, 0.5, 0.5], "900 K": [0.5, 0.5, 0.5, 0.5]}, "seebeck_mass_in_electron_masses": {"300 K": [2.0, 2.0, 1.9, 1.6], "600 K": [1.8, 1.8, 1.8, 1.6], "900 K": [1.7, 1.7, 1.7, 1.6]}, "highest_power_factor_over_relaxation_time_1e10_W_per_m_K2_s": {"300 K": 21, "600 K": 53, "900 K": 89}, "doping_at_that_power_factor_per_cm3": {"300 K": 2e+20, "600 K": 4e+20, "900 K": 7e+20}, "seebeck_coefficient_at_that_power_factor_microvolt_per_K": {"300 K": -146, "600 K": -147, "900 K": -149}, "gap_of_these_bands_eV": 0.45}, "structure": {"cell": {"a": 6.309}, "sites": [["Dy", "4a", 0, 0, 0], ["Ni", "4c", 0.25, 0.25, 0.25], ["Sb", "4b", 0.5, 0.5, 0.5]], "relaxed_in": "r²SCAN", "starting_structure": "a measured one from the Crystallography Open Database"}, "ground_state": {"method": "r²SCAN", "program": "our DFT code", "energy_above_hull_meV_per_atom": 0, "magnetic_order_without_4f_moments": "none"}, "notes_on_the_results": {"notes": ["The bands are r²SCAN's, corrected by a fit to HSE06's own levels at 58 k-points. Near the edges the fit misses a point that is left out of it by about 1 meV, on average.", "The bands have a gap of 0.45 eV, against a gap of 0.42 eV in r²SCAN. The 4f electrons of Dy are held in the core. That leaves out their moments, which would scatter the carriers, and their levels, which may lie in the gap and trap them.", "Within 0.3 eV of their bottom, the conduction bands have minima at X (3 valleys). Valleys with a barrier of under 15 meV between them count as one.", "These bands leave out spin–orbit coupling, which our DFT code can't give with the PAW files that we made to hold 4f in the core. It would change the coefficient wherever it splits or moves a band's edge. In VASP's r²SCAN, the bands have a gap of 0.40 eV with it, and a gap of 0.42 eV without.", "The undoped crystal's own electrons and holes change the coefficient by 10 μV/K or more up to 10¹⁹ per cm³ at 600 K and up to 10²⁰ at 900 K, and the second set's often at heavier doping and lower temperature too. Those values, of which some even have their sign reversed, hang on the gap, and on giving electrons and holes the same relaxation time.", "The remaining notes are on the crystal's structure and ground state.", "Learned potentials relaxed some other structures of this formula and put them higher, and DFT didn't calculate them, so one may still be lower.", "Without spin–orbit coupling, a narrow gap in r²SCAN of a compound of Sb, Te, Hg or Tl can be too wide as well as too narrow."]}, "run_times": {"this_property": ["Our DFT code, r²SCAN single point with band energies, 5 runs (3 atoms, 7×7×7 k-mesh): from 4 s (bands at 10 k-points) to 17 s (bands at 101 k-points) on 4 vCPUs, summing to 44 s.", "Gaussian-process model of a hybrid's correction to the bands, 3 runs: 1 to 2 s each on 4 vCPUs (Intel Xeon), summing to 5 s.", "Our DFT code, HSE06 single point with band energies, 2 runs (3 atoms, 5×5×5 k-mesh, light settings): 36 s (bands at 20 k-points) and 90 s (bands at 28 k-points) on 16 vCPUs (AMD EPYC).", "BoltzTraP2, band interpolation and Boltzmann transport (3 atoms, 6 bands, 184 irreducible k-points): 17 s on 4 vCPUs (Intel Xeon).", "BoltzTraP2, band interpolation and search for valleys (3 atoms, 6 bands, 184 irreducible k-points): 23 s on 4 vCPUs (Intel Xeon).", "Together these used 40 vCPU-minutes."]}}